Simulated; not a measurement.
{"formula": "Ga4Sn", "space_group": "C2/m", "property": "relaxed structure and formation energy", "method": {"name": "r²SCAN", "program": "dft", "known_error": "On alloys and other crystals with few anions or none in our tests, it missed measured formation enthalpies by 0.05 eV per atom and volumes by 1.5% on average. Its competing phases and elements may have used any of our builds. Put on one zero, their energies agreed within 0.13 meV per atom in nine of ten, but about one magnetic run in fifty ended in another state."}, "notes": ["DFT took every step of the relaxation. No distortion of lower symmetry was looked for, except any that an order of spins or orbitals brings, so the crystal may be unstable against one.", "The values with spin–orbit coupling rest on a further run, with no atom moved. All the others leave it out.", "The hull is built from a list of measured and predicted phases of these elements, in the same method. Most of those were relaxed by a learned potential and then loosely by DFT, which in a few left the potential's cell as it was.", "The states at the Fermi level are averaged over about 0.1 eV.", "A label such as Ga1 counts that element's sites, in the structure's order.", "The formation energy is relative to α-Ga and grey Sn.", "Our list of phases has no other structure of this formula, so none was compared.", "r²SCAN puts grey tin, the reference for Sn, about 0.1 eV per atom too far below white tin, the metal (against the real difference in Mehl et al., arXiv:2010.07168). So a metal's formation energy can be about 0.1 eV too high for each Sn atom, as our fit to measured intermetallics also finds, with a wide scatter. That changes its energy above the hull only where elemental Sn is a competing phase."], "caution": "Some of these results are doubtful; see the notes after them.", "values": {"formation_energy_eV_per_atom": 0.107, "energy_above_hull_meV_per_atom": 107, "cohesive_energy_eV_per_atom": 2.82, "band_gap_eV": 0.0, "states_at_fermi_level_per_eV_per_atom": 0.31, "unenhanced_sommerfeld_coefficient_mJ_per_K2_per_mol_of_atoms": 0.72, "density_g_per_cm3": 6.21, "volume_Å3_per_atom": 21.26, "magnetic_order": "none", "formation_energy_with_spin_orbit_eV_per_atom": 0.109, "band_gap_with_spin_orbit_eV": 0.0, "states_at_fermi_level_with_spin_orbit_per_eV_per_atom": 0.31, "dimensions_of_bonding": 3, "is_polar": false, "nearest_neighbours_Å": {"Ga–Ga": 2.54, "Ga–Sn": 3.1}, "neighbours": {"Ga1": "6 Ga at 2.54 to 2.99 Å and 3 Sn (2 at 3.27 and 1 at 3.46 Å)", "Ga2": "5 Ga (4 at 2.54 to 2.72 and 1 at 3.11 Å) and 3 Sn (2 at 3.10 and 1 at 3.13 Å)", "Sn": "12 Ga at 3.10 to 3.46 Å"}, "lowest_mixture_of_other_formulas": [{"formula": "Ga", "share_of_atoms": 0.8}, {"formula": "Sn", "share_of_atoms": 0.2}], "energy_above_that_mixture_meV_per_atom": 107, "lower_form_from_a_second_start": {"space_group": "C2/m", "cell": {"a": 7.082, "b": 4.095, "c": 7.207, "beta": 90.23}, "sites": [["Ga", "4i", 0.3328, 0, 0.5989], ["Ga", "4i", 0.3338, 0, 0.2326], ["Sn", "2a", 0, 0, 0]]}}, "structure": {"cell": {"a": 7.741, "b": 4.255, "c": 6.589, "beta": 101.61}, "sites": [["Ga", "4i", 0.2892, 0, 0.6618], ["Ga", "4i", 0.3771, 0, 0.2824], ["Sn", "2a", 0, 0, 0]], "relaxed_in": "r²SCAN", "before_relaxation": {"source": "a calculated one from the Alexandria database", "space_group": "C2/m", "cell": {"a": 7.876, "b": 4.461, "c": 6.4, "beta": 102.55}, "sites": [["Ga", "4i", 0.2818, 0, 0.6708], ["Ga", "4i", 0.3795, 0, 0.2806], ["Sn", "2a", 0, 0, 0]]}}, "notes_on_the_results": {"notes": ["Started from a learned potential's guess instead, DFT relaxes the crystal into another form, with space group P-3m1 and 20.90 Å³ per atom, which is 24 meV per atom lower, and which the energy above the hull doesn't count.", "That form is given in the lower symmetry that it has within 0.03 Å.", "Neighbours in that form: Ga1 has 7 Ga at 2.64 to 2.77 Å. Ga2 has 4 Ga (1 at 2.64, 1 at 2.65 and 2 at 2.66 Å) and 3 Sn (1 at 2.89 and 2 at 2.90 Å). Sn has 6 Ga (2 at 2.89 and 4 at 2.90 Å) [octahedron].", "The other values and the later notes are of the crystal, and not of that form.", "No lower state came from starting with parallel or opposed spins."]}, "run_times": {"relaxation_and_ground_state": ["The learned potential PET-MAD, first guess at the structure, which DFT may not use (5 atoms): 19 s on 4 vCPUs (AMD EPYC).", "r²SCAN single point, 11 runs (5 atoms): from 7 s (324 k-points, light settings) to 12 s (300 k-points, spin-polarised, light settings) on 4 vCPUs (AMD EPYC), summing to 99 s.", "r²SCAN single point, 5 runs (10 atoms, spin-polarised, light settings): from 7 s (150 k-points) to 10 s (160 k-points) on 16 vCPUs (AMD EPYC), summing to 40 s.", "r²SCAN relaxation, 5 runs (5 atoms): from 9 s (384 k-points, 6 steps) to 20 s (960 k-points, 8 steps) on 16 vCPUs (AMD EPYC), summing to 70 s.", "r²SCAN relaxation, 2 runs (5 atoms, 144 k-points): 11 s (6 steps) and 11 s (7 steps) on 4 vCPUs (AMD EPYC).", "r²SCAN single point with band energies (5 atoms, 405 k-points, bands at 596 k-points): 8 s on 16 vCPUs (AMD EPYC).", "r²SCAN single point with density of states (5 atoms, 192 k-points, 1,536-point k-mesh for the density of states): 11 s on 16 vCPUs (AMD EPYC).", "r²SCAN+SOC single point with density of states (5 atoms, 192 k-points, 1,536-point k-mesh for the density of states): 13 s on 16 vCPUs (AMD EPYC).", "Together these used 47 vCPU-minutes."]}}